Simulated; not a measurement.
{"formula": "CrMnFeSb", "space_group": "F-43m", "property": "Mössbauer parameters", "of": {"nucleus": "121Sb"}, "method": {"name": "r²SCAN", "program": "dft", "known_error": "In our tests its isomer shifts missed 16 measured ones by 0.5 mm/s on average, and its quadrupole couplings missed 83 measured ones of various elements, three of them Sb's, by 10% in the median."}, "notes": ["The parameters are for atoms at rest. Velocities are for the γ ray of 37.13 keV.", "The hyperfine field rests on the calculated magnetic order, leaves out its orbital and dipolar parts, and isn't given as a value. At Sb in Pd₂MnSb it was 15% too large (Phys. Rev. C 13, OSTI 7362589).", "The isomer shift is against InSb, from the density at the nucleus by a straight line that is fitted to the measured shifts of 16 sites. In our tests that line put InSb itself at +0.47 mm/s, and not at zero. How well it ranks similar crystals hasn't been tested.", "The values leave out spin–orbit coupling.", "The remaining notes are on the crystal's structure and ground state.", "r²SCAN puts the magnetic metals Cr, Fe and Co too low in energy beside many of their compounds, so one that has been made can seem unstable, most of all where that element is among its competing phases.", "r²SCAN can give a metal moments that are too large, or that the real one lacks, and can choose the wrong order."], "values": {"sites": {"Sb": {"isomer_shift_mm_per_s": 3.11, "quadrupole_coupling_mm_per_s": 0, "contact_hyperfine_field_T": null}}}, "structure": {"cell": {"a": 6.169}, "sites": [["Cr", "4a", 0, 0, 0], ["Mn", "4c", 0.25, 0.25, 0.25], ["Fe", "4b", 0.5, 0.5, 0.5], ["Sb", "4d", 0.75, 0.75, 0.75]], "relaxed_in": "r²SCAN", "starting_structure": "a calculated one from the Open Quantum Materials Database"}, "ground_state": {"method": "r²SCAN", "program": "dft", "energy_above_hull_meV_per_atom": 185, "magnetic_order": "ferrimagnetic"}, "notes_on_the_results": {"notes": ["At Sb the calculation gives a contact hyperfine field of +98.0 T, counted as positive along the crystal's net spin moment.", "By Löwdin's projections, Sb's valence shell holds 1.52 s and 3.88 p electrons. These counts move charge from anions to cations, so they compare only between sites with like neighbours, and to about 0.03 electron. In a few test crystals an s electron was worth about −19 mm/s of shift, and a p electron +1."]}, "run_times": {"this_property": ["r²SCAN single point with electric field gradients (4 atoms, 26×26×26 k-mesh, spin-polarised): 58 s on 16 vCPUs (Intel Xeon).", "r²SCAN single point with electric field gradients (4 atoms, 19×19×19 k-mesh, spin-polarised): 2.0 min on 4 vCPUs (Intel Xeon).", "r²SCAN single point (4 atoms, 15×15×15 k-mesh, spin-polarised): 1.7 min on 4 vCPUs (Intel Xeon).", "Together these used 31 vCPU-minutes."]}}